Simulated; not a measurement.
{"material": "amorphous SiO₂/largely crystalline HfO₂ with an oxide layer of 75% Ag and 25% Ti", "family": "dipole layers between amorphous silica and largely crystalline hafnia", "design": {"dopant": "Ag", "codopant": "Ti", "share": 25}, "added_cations_1e14_per_cm2": {"Ag": 5.44, "Ti": 1.81}, "method": "Learned potentials made this structure. NEP89 quenched the two films, and PET-MAD relaxed them, and then, with every mass set to 25 u, melted the middle of the stack at 5000 K, held it at 3200 K for 4.5 ps, cooled it to 1400 K in 9 ps and then to 100 K, and relaxed it. r²SCAN at 500 eV (PAW, Γ point, dipole correction) then relaxed it for up to 12 steps, towards 0.12 eV/Å. Atoms tagged 0 stayed where the potentials put them, and those tagged 2 moved as one body. The undoped stacks' and crystalline oxides' values were calculated beforehand in the DFT code, with the same PAW files. A threshold shift is the vacuum step of a blank, which is the same stack with a layer of HfO₂, less this stack's.", "check_against_measurements": "This method missed its check: for six elements, differences between mean shifts were 0.32 V off, where 0.25 was allowed and predicting no change gives 0.44. That supports a large change's direction, and not its size. The other quantities are unchecked. No measured shift was compared for Ag. Measured with Ti alone, in other stacks: about +0.25 V for 1 nm of its oxide (Maeng et al., Applied Physics Letters 96, 082905, 2010).", "limits": "There is no silicon channel, gate metal or fixed charge, and the layer was put at the interface by hand. The potentials have no explicit long-range electrostatics. PET-MAD's energies favour large dipoles more than r²SCAN's do, so it probably exaggerates differences between layers. The slab's free faces can set its gap. The melt's height is fixed by an assumed volume for each oxide, which the added thickness mostly repeats.", "note": "This is one small glass. Its step scatters from glass to glass by 0.6 to 1.2 V, depending on the layer, so only the mean of many is a prediction. A state's shares are as the DFT code divides it among the atoms, and another division would give other shares.", "zero_of_the_shifts": "The blank only adds HfO₂ to HfO₂, which should shift nothing, yet its vacuum step lies 0.26 ± 0.05 V from that of the stack with no layer, for an unknown cause. So the zero of these shifts is unsure by about that much, and those from the blank were mostly more negative than the measured ones.", "threshold_shift_of_all_cells_V": {"mean": -0.882, "standard_error": 0.079, "cells": 122, "mean_from_the_stack_with_no_layer": -0.603}, "r2SCAN": {"vacuum_step_hafnia_less_silica_eV": -1.145, "slab_gap_eV": 0.949, "highest_filled_state_shares": {"O": 0.46, "Si": 0.01, "Hf": 0.02, "Ag": 0.48, "Ti": 0.03}, "lowest_empty_state_shares": {"O": 0.29, "Si": 0.01, "Hf": 0.01, "Ag": 0.67, "Ti": 0.01}, "threshold_shift_V": -0.145, "largest_force_left_eV_per_angstrom": 0.113, "dopants": {"Ag": {"effective_coordination_number": 2.8, "oxygen_bond_angstrom": 2.352, "share_of_its_oxygens_on_Si": 0.6, "share_of_its_oxygens_on_Hf": 0.6}, "Ti": {"effective_coordination_number": 3.82, "oxygen_bond_angstrom": 1.83, "share_of_its_oxygens_on_Si": 0.67, "share_of_its_oxygens_on_Hf": 0.33}}, "Si_O_Si_bridges": 41, "oxygens_on_one_Si": 14, "O_O_bonds": 0}, "structure_from_the_learned_potentials": {"cell_angstrom": [10.5, 10.5, 29.0], "elements": "O Si O Si O O O Si Si Si Si O O O O O O O Si O O O O O O O O Si Si O O O Si Si Si Si O O O O O Si O Si Si O O Si O O O Si Si Si O O Si O O O O O O O O O O Si Si O O Si O O O Hf Hf O O O O Hf Hf O O Hf O O O Hf Hf O Hf O O O O O O Hf Hf Hf O Hf Hf O O O O O O O O O Hf Hf Hf O O O O Hf Hf O O O Hf O O Hf O Hf Hf O Hf O O O O Hf O O O O O Ag Ag Ag Ag O Ti Ag Ti O O O Ag O O", "tags": "000111001000100001110011001000101100001100001110000111111100111110111110122111221122221221111121112222111211111111122221222222111121212122122222111111111111111", "positions_angstrom": [[5.39, 8.342, 5.966], [2.246, 3.444, 6.05], [2.34, 6.485, 8.034], [3.634, 8.929, 11.034], [8.902, 5.869, 10.421], [7.73, 10.026, 13.227], [1.194, 2.421, 5.332], [0.856, 8.887, 6.548], [9.004, 4.42, 9.64], [4.861, 2.137, 6.664], [2.404, 6.354, 6.405], [0.125, 1.775, 7.657], [9.722, 8.564, 10.297], [1.341, 10.381, 6.111], [5.27, 7.155, 8.282], [6.27, 3.005, 6.676], [5.158, 4.375, 8.525], [3.637, 2.813, 10.562], [2.68, 1.504, 10.882], [2.252, 6.065, 13.909], [3.773, 2.955, 5.757], [7.704, 4.504, 8.56], [9.866, 0.989, 12.5], [5.494, 5.506, 17.744], [3.962, 6.274, 6.036], [1.108, 8.76, 8.146], [2.613, 8.181, 10.041], [6.443, 4.4, 7.529], [5.823, 9.786, 6.58], [7.312, 9.922, 5.991], [8.139, 0.087, 10.666], [1.628, 7.661, 5.81], [2.872, 5.779, 15.385], [7.072, 3.196, 11.46], [0.986, 2.712, 8.637], [5.941, 8.342, 9.137], [6.418, 5.698, 6.537], [5.719, 9.681, 8.208], [3.465, 0.065, 10.877], [0.026, 6.997, 12.346], [4.353, 1.982, 8.216], [0.433, 1.247, 6.154], [5.031, 0.62, 6.106], [8.786, 10.09, 6.543], [0.864, 0.532, 12.995], [5.158, 8.541, 10.538], [3.432, 8.186, 12.473], [1.553, 7.498, 9.047], [9.752, 8.802, 6.28], [9.444, 0.815, 5.692], [1.853, 4.984, 5.715], [5.807, 5.453, 16.132], [9.972, 7.027, 10.832], [7.627, 10.304, 14.836], [1.925, 1.615, 12.318], [4.494, 5.486, 15.178], [8.313, 0.623, 12.191], [6.129, 2.678, 10.234], [0.121, 3.906, 9.284], [8.699, 10.322, 8.159], [7.512, 8.255, 9.355], [6.618, 1.03, 15.206], [6.534, 4.474, 12.271], [0.644, 6.513, 9.852], [1.551, 1.663, 9.729], [2.088, 3.343, 7.649], [2.178, 4.488, 16.116], [8.571, 9.481, 9.583], [4.79, 3.006, 9.411], [8.551, 3.369, 10.764], [7.371, 1.924, 12.431], [5.295, 6.881, 6.68], [5.988, 7.428, 20.091], [7.713, 0.527, 23.664], [7.385, 9.277, 21.85], [4.702, 5.935, 19.537], [7.499, 0.51, 18.383], [0.779, 7.579, 20.006], [10.154, 0.532, 23.613], [4.856, 9.284, 21.654], [1.022, 9.15, 17.814], [1.747, 4.036, 18.144], [1.023, 4.027, 22.139], [2.462, 4.026, 23.666], [4.904, 7.532, 23.612], [8.859, 5.777, 23.239], [7.187, 9.03, 15.645], [7.713, 4.027, 23.668], [2.136, 2.277, 21.851], [9.975, 2.296, 19.504], [7.868, 7.838, 17.136], [9.578, 7.804, 16.146], [7.249, 4.0, 18.369], [6.176, 0.541, 20.042], [2.463, 0.526, 23.665], [8.838, 7.772, 19.198], [8.783, 0.53, 19.865], [0.755, 0.605, 20.033], [7.385, 2.279, 21.852], [3.608, 5.777, 23.24], [3.608, 9.276, 23.239], [6.273, 4.029, 22.14], [0.503, 2.531, 17.81], [9.661, 5.951, 19.505], [10.168, 9.434, 19.45], [2.135, 9.277, 21.851], [3.378, 3.091, 18.601], [6.479, 3.932, 16.115], [6.439, 9.248, 18.108], [0.78, 3.949, 20.013], [8.712, 4.081, 19.783], [5.888, 4.079, 19.926], [5.844, 1.956, 17.928], [1.184, 8.453, 14.746], [4.548, 1.936, 19.554], [1.022, 0.527, 22.14], [8.859, 2.278, 23.241], [10.154, 4.033, 23.609], [10.108, 2.284, 21.655], [8.204, 5.717, 17.926], [7.714, 7.527, 23.665], [1.023, 7.528, 22.137], [8.858, 9.277, 23.24], [2.463, 7.526, 23.663], [10.107, 9.286, 21.654], [10.107, 5.786, 21.654], [5.032, 9.245, 19.53], [1.159, 9.561, 12.39], [8.36, 2.334, 17.984], [1.961, 7.346, 18.231], [2.135, 5.776, 21.851], [0.039, 9.551, 16.028], [6.273, 7.527, 22.139], [3.702, 0.225, 19.316], [6.272, 0.527, 22.139], [2.729, 6.981, 16.441], [7.386, 5.776, 21.853], [10.154, 7.532, 23.61], [3.756, 7.84, 18.972], [3.608, 2.276, 23.241], [4.858, 2.283, 21.657], [4.903, 4.031, 23.612], [4.904, 0.529, 23.611], [4.857, 5.786, 21.656], [1.046, 0.573, 14.609], [4.92, 6.105, 12.583], [9.728, 5.38, 15.97], [9.516, 2.652, 15.196], [0.343, 4.689, 13.656], [0.487, 5.82, 17.994], [5.562, 2.229, 16.041], [8.073, 4.754, 13.893], [1.573, 7.901, 13.162], [2.818, 5.598, 19.087], [9.05, 9.838, 17.673], [9.106, 0.33, 15.284], [1.799, 2.519, 15.235], [3.977, 2.183, 15.567], [6.907, 6.526, 15.766]]}, "structure_after_r2SCAN": {"cell_angstrom": [10.5, 10.5, 29.0], "elements": "O Si O Si O O O Si Si Si Si O O O O O O O Si O O O O O O O O Si Si O O O Si Si Si Si O O O O O Si O Si Si O O Si O O O Si Si Si O O Si O O O O O O O O O O Si Si O O Si O O O Hf Hf O O O O Hf Hf O O Hf O O O Hf Hf O Hf O O O O O O Hf Hf Hf O Hf Hf O O O O O O O O O Hf Hf Hf O O O O Hf Hf O O O Hf O O Hf O Hf Hf O Hf O O O O Hf O O O O O Ag Ag Ag Ag O Ti Ag Ti O O O Ag O O", "tags": "000111001000100001110011001000101100001100001110000111111100111110111110122111221122221221111121112222111211111111122221222222111121212122122222111111111111111", "positions_angstrom": [[5.39, 8.342, 5.966], [2.246, 3.444, 6.05], [2.34, 6.485, 8.034], [3.643, 8.941, 11.017], [8.887, 5.883, 10.362], [7.548, 10.007, 13.067], [1.194, 2.421, 5.332], [0.856, 8.887, 6.548], [9.004, 4.416, 9.616], [4.861, 2.137, 6.664], [2.404, 6.354, 6.405], [0.125, 1.775, 7.657], [9.7, 8.589, 10.293], [1.341, 10.381, 6.111], [5.27, 7.155, 8.282], [6.27, 3.005, 6.676], [5.158, 4.375, 8.525], [3.653, 2.81, 10.57], [2.687, 1.504, 10.866], [2.166, 6.004, 13.697], [3.773, 2.955, 5.757], [7.704, 4.504, 8.56], [9.792, 0.954, 12.436], [5.415, 5.449, 17.512], [3.962, 6.274, 6.036], [1.108, 8.76, 8.146], [2.623, 8.188, 10.031], [6.443, 4.4, 7.529], [5.823, 9.786, 6.58], [7.312, 9.922, 5.991], [8.073, 0.131, 10.6], [1.628, 7.661, 5.81], [2.759, 5.672, 15.174], [7.075, 3.22, 11.428], [0.986, 2.712, 8.637], [5.941, 8.342, 9.137], [6.418, 5.698, 6.537], [5.719, 9.681, 8.208], [3.476, 0.072, 10.882], [-0.112, 6.976, 12.354], [4.353, 1.982, 8.216], [0.433, 1.247, 6.154], [5.031, 0.62, 6.106], [8.786, 10.09, 6.543], [0.792, 0.499, 12.896], [5.166, 8.54, 10.544], [3.421, 8.196, 12.458], [1.553, 7.498, 9.047], [9.752, 8.802, 6.28], [9.444, 0.815, 5.692], [1.853, 4.984, 5.715], [5.7, 5.302, 15.911], [9.924, 7.049, 10.804], [7.514, 10.13, 14.69], [1.864, 1.603, 12.272], [4.379, 5.366, 14.97], [8.229, 0.639, 12.129], [6.151, 2.664, 10.208], [0.121, 3.906, 9.284], [8.699, 10.322, 8.159], [7.51, 8.249, 9.352], [6.574, 0.83, 15.273], [6.514, 4.543, 12.141], [0.663, 6.539, 9.909], [1.569, 1.661, 9.71], [2.088, 3.343, 7.649], [2.006, 4.374, 15.852], [8.546, 9.496, 9.567], [4.799, 3.001, 9.405], [8.575, 3.392, 10.778], [7.348, 1.972, 12.435], [5.295, 6.881, 6.68], [5.869, 7.315, 19.864], [7.566, 0.409, 23.445], [7.238, 9.159, 21.631], [4.597, 5.823, 19.333], [7.33, 0.399, 18.123], [0.63, 7.44, 19.786], [10.006, 0.414, 23.394], [4.709, 9.165, 21.435], [0.885, 9.016, 17.642], [1.638, 3.929, 17.97], [0.875, 3.909, 21.92], [2.315, 3.908, 23.447], [4.756, 7.413, 23.393], [8.711, 5.659, 23.02], [7.08, 8.794, 15.392], [7.566, 3.909, 23.449], [1.988, 2.159, 21.632], [9.837, 2.156, 19.305], [7.757, 7.712, 16.97], [9.471, 7.634, 15.913], [7.124, 3.884, 18.158], [6.04, 0.431, 19.796], [2.316, 0.408, 23.446], [8.702, 7.628, 18.978], [8.627, 0.417, 19.594], [0.599, 0.491, 19.797], [7.238, 2.16, 21.633], [3.46, 5.658, 23.021], [3.461, 9.157, 23.02], [6.125, 3.91, 21.922], [0.366, 2.426, 17.579], [9.546, 5.813, 19.296], [10.017, 9.31, 19.256], [1.988, 9.159, 21.632], [3.283, 2.968, 18.296], [6.361, 3.791, 15.905], [6.318, 9.115, 17.876], [0.654, 3.821, 19.783], [8.574, 3.947, 19.556], [5.748, 3.98, 19.691], [5.712, 1.889, 17.728], [1.211, 8.394, 14.648], [4.401, 1.817, 19.341], [0.874, 0.409, 21.921], [8.712, 2.159, 23.022], [10.006, 3.914, 23.39], [9.96, 2.166, 21.436], [8.112, 5.581, 17.679], [7.566, 7.409, 23.446], [0.876, 7.409, 21.918], [8.711, 9.159, 23.021], [2.315, 7.407, 23.444], [9.96, 9.168, 21.435], [9.959, 5.668, 21.435], [4.906, 9.13, 19.317], [1.1, 9.533, 12.286], [8.249, 2.219, 17.713], [1.848, 7.224, 18.057], [1.988, 5.657, 21.632], [-0.065, 9.386, 15.87], [6.125, 7.409, 21.92], [3.579, 0.111, 19.068], [6.125, 0.408, 21.92], [2.607, 6.829, 16.264], [7.238, 5.658, 21.634], [10.007, 7.414, 23.391], [3.634, 7.719, 18.77], [3.461, 2.158, 23.022], [4.71, 2.165, 21.438], [4.756, 3.913, 23.393], [4.756, 0.41, 23.392], [4.709, 5.668, 21.437], [0.982, 0.537, 14.514], [4.874, 6.192, 12.49], [9.706, 5.325, 15.74], [9.508, 2.36, 15.621], [0.265, 4.707, 13.267], [0.376, 5.688, 17.774], [5.426, 2.114, 15.844], [7.763, 5.63, 13.589], [1.559, 7.887, 13.055], [2.706, 5.472, 18.891], [8.894, 9.666, 17.443], [9.025, 0.105, 15.068], [1.68, 2.483, 14.977], [3.888, 2.104, 15.202], [6.84, 6.339, 15.501]]}, "run_times": ["melt and quench of 2 cells with the learned potential PET-MAD, 64 runs (159 atoms): 2,038 to 5,096 s each on 4 vCPUs (AMD EPYC, Intel Xeon).", "r²SCAN relaxation, 122 runs (159 atoms): 91 to 1,051 s each on 16 vCPUs (AMD EPYC, Intel Xeon).", "HSE06 single point, 4 runs (159 atoms): 439 to 852 s each on 16 vCPUs (AMD EPYC, Intel Xeon)."]}